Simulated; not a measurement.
{"formula": "SmNiSi2", "space_group": "Cmcm", "property": "electric field gradients and quadrupole couplings", "method": {"name": "r²SCAN", "program": "our DFT code", "known_error": "In our tests on 74 crystals, 83 quadrupole couplings of various elements lay typically 10% from the measured ones, and within 25% four times in five, though small ones can be far off."}, "notes": ["The gradients are for atoms at rest. Vzz is the tensor's principal value of largest size. A coupling is the size of eQVzz/h, for the isotope's tabulated quadrupole moment Q (Stone, IAEA, INDC(NDS)-0833, 2021). A site's number counts its element's sites in the structure's order.", "The gradient at Ni is less sure than the known error says. In our repeats of gradients over 0.3 × 10²¹ V/m² that passed our other checks, our DFT code's and VASP's sizes differed by over a quarter at 17 of 48 sites of Ni and 12 of 44 of Ir, against 4% of all others.", "In our tests on five metals of lanthanides with 4f in the core, each relaxed in both codes, our DFT code's and VASP's gradients at atoms other than the lanthanide and Pt differed by up to a quarter, and small ones and their asymmetries by more.", "Any hyperfine field from the 4f moments of Sm is left out.", "The remaining notes are on the crystal's structure and ground state.", "Sm is calculated as trivalent, with its 4f electrons held in the core, so their moment and levels are left out. Its PAW file is pslibrary's, regenerated with an added f projector that was set by agreement with VASP."], "caution": "Some of these results are doubtful; see the notes after them.", "structure": {"cell": {"a": 4.077, "b": 16.348, "c": 4.01}, "sites": [["Sm", "4c", 0, 0.1068, 0.25], ["Ni", "4c", 0, 0.3197, 0.25], ["Si", "4c", 0, 0.4592, 0.25], ["Si", "4c", 0, 0.7501, 0.25]], "relaxed_in": "r²SCAN", "starting_structure": "a calculated one from the Materials Project"}, "values": {"sites": {"Sm": {"Vzz_1e21_V_per_m2": null}, "Ni": {"Vzz_1e21_V_per_m2": -0.75, "asymmetry": 0.49, "Vzz_axis": "along c", "isotope": "61Ni", "quadrupole_coupling_size_MHz": 2.95, "highest_NQR_line_MHz": 1.53}, "Si1": {"Vzz_1e21_V_per_m2": 2.37, "asymmetry": 0.32}, "Si2": {"Vzz_1e21_V_per_m2": -3.65, "asymmetry": 0.29}}}, "ground_state": {"method": "r²SCAN", "program": "our DFT code", "energy_above_hull_meV_per_atom": 0, "magnetic_order_without_4f_moments": "none"}, "notes_on_the_results": {"notes": ["In 10²¹ V/m², Vzz comes out as +5.49 (asymmetry 0.46) at Sm. That isn't given as a value, since the 4f electrons are frozen as a round shell, which leaves out their own gradient.", "At Ni, a coarser mesh of k-points changes the gradient by 5%.", "By Löwdin's projections, Ni's d orbitals hold 8.88 electrons, and dxy + dx²−y² − (dxz + dyz)/2 − dz² is 0.00, with z along the axis of Vzz. These counts move charge from anions to cations, so they compare only between sites with like neighbours, and to about 0.03 electron. A positive imbalance makes Vzz more positive, but uneven p orbitals, which aren't counted, often outweigh it.", "At Si1 and Si2, a coarser mesh of k-points may change the gradient by up to a quarter, or by 0.04 × 10²¹ V/m² where it is small."]}, "run_times": {"this_property": ["Our DFT code, r²SCAN single point with electric field gradients, 2 runs (8 atoms): 10 s (1,440 k-points) and 16 s (2,940 k-points) on 16 vCPUs (AMD EPYC).", "Our DFT code, r²SCAN single point (8 atoms, 630 k-points): 29 s on 4 vCPUs (AMD EPYC).", "Together these used 8.9 vCPU-minutes."]}}